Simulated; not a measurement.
{"formula": "Co2PdPt6", "space_group": "C2/m", "property": "magnetic ground state among collinear orders", "method": {"name": "r²SCAN", "program": "dft", "known_error": "On metals of V to Ni other than oxides and halides in our tests, it told rightly whether a magnet has a net moment or is an antiferromagnet in 82 of 96, made strong magnets' net moments 14% too large on average, and gave moments to 13 of 22 that have no magnetic order. Its competing phases and elements may have used any of our builds. Put on one zero, their energies agreed within 0.13 meV per atom in nine of ten, but about one magnetic run in fifty ended in another state."}, "notes": ["The moments are spins alone, and a site's is that within a sphere whose radius is about 0.4 of its atom's shortest bond.", "A label such as Pt1 counts that element's sites, in the structure's order.", "The values with spin–orbit coupling rest on a further run, with no atom moved and the spins started along c. All the others leave it out.", "Moments that are too large can reverse the polarisation's sign, as they do in iron.", "r²SCAN puts the magnetic metals Cr, Fe and Co too low in energy beside many of their compounds, so one that has been made can seem unstable, most of all where that element is among its competing phases.", "In our tests r²SCAN made most magnetic metals' net moments too large, a few by over half. A weak moment can be several times too large, and even a large one may not be real."], "caution": "Some of these results are doubtful; see the notes after them.", "structure": {"cell": {"a": 8.659, "b": 3.874, "c": 8.214, "beta": 108.58}, "sites": [["Co", "4i", 0.332, 0, 0.778], ["Pd", "2a", 0, 0, 0], ["Pt", "4i", 0.0034, 0, 0.6716], ["Pt", "4i", 0.3297, 0, 0.4444], ["Pt", "4i", 0.3329, 0, 0.1083]], "relaxed_in": "r²SCAN", "starting_structure": "a calculated one from the Alexandria database"}, "values": {"magnetic_order": "ferromagnetic", "kind_of_order_is_decided_in_this_method": true, "net_moment_μB_per_formula_unit": 6.51, "magnetisation_T": 0.58, "site_moments_μB": {"Co": 2.29, "Pd": 0.31, "Pt1": 0.32, "Pt2": 0.32, "Pt3": 0.33}, "spin_polarisation_at_fermi_level_percent": -41, "with_spin_orbit": {"sizes_of_spin_moments_μB": {"Co": 2.26, "Pd": 0.27, "Pt": 0.29}, "net_spin_moment_μB_per_formula_unit": 6.22}, "without_it_on_the_same_k_points": {"sizes_of_spin_moments_μB": {"Co": 2.28, "Pd": 0.31, "Pt": 0.32}, "net_spin_moment_μB_per_formula_unit": 6.5}, "list_of_orders": [{"order": "parallel spins", "energy_meV_per_magnetic_atom": 0}, {"order": "spins opposed in none of the Co–Co pairs at 3.87 Å, 1/4 at 4.74 Å and none at 5.48 Å", "energy_meV_per_magnetic_atom": 53}, {"order": "spins opposed in 1/3 of the Co–Co pairs at 3.87 Å, 1/4 at 4.74 Å and all at 5.48 Å", "energy_meV_per_magnetic_atom": 57}, {"order": "spins opposed in 1/3 of the Co–Co pairs at 3.87 Å, 1/4 at 4.74 Å and half at 5.48 Å", "energy_meV_per_magnetic_atom": 58}, {"order": "spins opposed in all of the Co–Co pairs at 3.87 Å, half at 4.74 Å and none at 5.48 Å", "energy_meV_per_magnetic_atom": 103}]}, "ground_state": {"method": "r²SCAN", "program": "dft", "energy_above_hull_meV_per_atom": 39}, "notes_on_the_results": {"notes": ["By their coarse meshes of k-points, the list's energies can be several meV off.", "The polarisation is averaged over about 0.1 eV, and is negative since it favours the minority spin.", "This is the lowest state found from 15 collinear starts. The list's distances and energies, per Co, are from rougher runs with fewer k-points, on the structure relaxed from parallel spins. With the two compared states relaxed and with the full k-points, the best other state lies 51 meV per Co higher. The list leaves out further states, from +82 up."]}}